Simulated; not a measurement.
{"formula": "C16H16N4O", "space_group": "P-1", "property": "relaxed structure and formation energy", "method": {"name": "r²SCAN+rVV10", "program": "dft", "known_error": "On molecular and organic crystals with hydrogen in our tests, none with a Hubbard U, it put 14 formation energies 0.1 eV per atom below their measured enthalpies, and made volumes 5% too small, on average. Its competing phases and elements may have used any of our builds. Put on one zero, their energies agreed within 0.13 meV per atom in nine of ten, but about one magnetic run in fifty ended in another state."}, "notes": ["The hull is built from a list of measured and predicted phases of these elements, in the same method. Most of those were relaxed by a learned potential and then loosely by DFT, which in a few left the potential's cell as it was.", "The formation energy leaves out zero-point energy, which matters with so much hydrogen, and in our tests those of compounds rich in N–H bonds lay 0.06 to 0.19 eV per atom below their measured enthalpies.", "The cohesive energy is relative to free atoms, and not to free molecules.", "An organic compound can lie far above the hull and still keep, since its bonds change only over high barriers.", "The groups are judged by their atoms' distances, and leave out bonds to metals.", "A label such as C1 counts that element's sites, in the structure's order.", "The formation energy is relative to graphite, H₂ molecules, O₂ molecules and N₂ molecules.", "Our list of phases has no other structure of this formula, so none was compared.", "In a crystal of molecules, the gap in r²SCAN+rVV10 was typically 35 to 45% narrower than by G₀W₀ in our tests."], "values": {"formation_energy_eV_per_atom": -0.025, "energy_above_hull_meV_per_atom": 238, "cohesive_energy_eV_per_atom": 4.96, "band_gap_eV": 2.17, "gap_is_direct": false, "least_direct_gap_eV": 2.21, "density_g_per_cm3": 1.44, "volume_Å3_per_atom": 8.74, "magnetic_order": "none", "covalent_groups_of_non_metals_per_formula_unit": {"C16H16N4O": 1}, "dimensions_of_bonding": 0, "is_polar": false, "nearest_neighbours_Å": {"H–O": 0.99, "H–N": 1.01, "C–H": 1.08, "C–N": 1.29, "N–N": 1.37, "C–C": 1.39}, "neighbours": {"C1, C3, C5, C6, C10, C11, C12, C14, C15 and C16": "1 H at 1.08 to 1.09 Å and 2 C at 1.39 to 1.40 Å (C–C–C 119 to 121°)", "C2 and C8": "1 N at 1.30 to 1.39 Å and 2 C at 1.40 to 1.50 Å", "C4": "3 C (2 at 1.40 and 1 at 1.45 Å)", "C7": "1 H at 1.09 Å, 1 N at 1.47 Å and 2 C at 1.50 and 1.53 Å", "C9": "2 H at 1.09 and 1.10 Å (108° apart) and 2 C at 1.50 and 1.53 Å (C–C–C 102°)", "C13": "2 N at 1.29 and 1.35 Å (126° apart) and 1 C at 1.50 Å", "H1, H2, H3, H4, H5, H6, H7, H9, H10, H11, H12, H15 and H16": "1 C at 1.08 to 1.10 Å", "H8": "1 N at 1.01 Å, facing 1 N at 2.23 Å (N–H···N 171°)", "H13": "1 N at 1.01 Å", "H14": "1 O at 0.99 Å, facing 1 N at 1.80 Å (O–H···N 155°)", "O": "1 H at 0.99 Å and 1 N at 1.41 Å", "N1": "1 N at 1.37 Å and 2 C at 1.39 and 1.47 Å", "N2": "1 C at 1.30 Å and 1 N at 1.37 Å (C–N–N 109°)", "N3": "2 H at 1.01 Å (119° apart) and 1 C at 1.35 Å", "N4": "1 C at 1.29 Å and 1 O at 1.41 Å (C–N–O 111°)"}, "lowest_mixture_of_other_formulas": [{"formula": "C", "share_of_atoms": 0.419}, {"formula": "NH3", "space_group": "P2_13", "share_of_atoms": 0.324, "formation_energy_eV_per_atom": -0.365, "structure_is_from": "the Materials Project"}, {"formula": "NH3·H2O", "space_group": "Pbca", "share_of_atoms": 0.189, "formation_energy_eV_per_atom": -0.675}, {"formula": "CH4", "space_group": "I-43m", "share_of_atoms": 0.068, "formation_energy_eV_per_atom": -0.258, "structure_is_from": "the Materials Project"}], "energy_above_that_mixture_meV_per_atom": 238}, "structure": {"cell": {"a": 7.555, "b": 8.511, "c": 10.883, "alpha": 100.16, "beta": 99.99, "gamma": 105.1}, "sites": [["C", "2i", 0.0523, 0.1862, 0.3663], ["C", "2i", 0.0638, 0.804, 0.9828], ["C", "2i", 0.0711, 0.2287, 0.251], ["C", "2i", 0.0721, 0.8477, 0.8606], ["C", "2i", 0.11, 0.9331, 0.6272], ["C", "2i", 0.1192, 0.4272, 0.6935], ["C", "2i", 0.135, 0.8104, 0.2044], ["C", "2i", 0.1561, 0.4321, 0.8254], ["C", "2i", 0.2144, 0.8922, 0.1028], ["C", "2i", 0.231, 0.9719, 0.8532], ["C", "2i", 0.25, 0.014, 0.7378], ["C", "2i", 0.2448, 0.536, 0.6447], ["C", "2i", 0.282, 0.7604, 0.2869], ["C", "2i", 0.3246, 0.543, 0.9049], ["C", "2i", 0.4104, 0.6482, 0.7239], ["C", "2i", 0.4496, 0.6483, 0.8537], ["H", "2i", -0.0081, 0.3408, 0.6291], ["H", "2i", 0.0834, 0.8949, 0.2669], ["H", "2i", 0.1278, 0.9634, 0.5367], ["H", "2i", 0.1646, 0.2459, 0.4516], ["H", "2i", 0.1972, 0.3215, 0.247], ["H", "2i", 0.2122, 0.5339, 0.5432], ["H", "2i", 0.2399, 0.0273, 0.1263], ["H", "2i", 0.235, 0.5349, 0.1628], ["H", "2i", 0.3426, 0.0337, 0.9385], ["H", "2i", 0.3473, 0.8685, 0.0924], ["H", "2i", 0.3735, 0.1097, 0.7334], ["H", "2i", 0.3584, 0.5452, 1.0058], ["H", "2i", 0.4282, 0.591, 0.2923], ["H", "2i", 0.4183, 0.0824, 0.4725], ["H", "2i", 0.4187, 0.2706, 0.083], ["H", "2i", 0.5048, 0.7337, 0.6841], ["O", "2i", 0.4854, 0.1858, 0.5398], ["N", "2i", 0.0244, 0.3314, 0.8754], ["N", "2i", 0.0648, 0.3197, 1.0004], ["N", "2i", 0.3262, 0.6228, 0.2384], ["N", "2i", 0.3683, 0.8653, 0.3949]], "relaxed_in": "r²SCAN+rVV10", "before_relaxation": {"source": "a measured one from the Crystallography Open Database", "space_group": "P-1", "cell": {"a": 7.845, "b": 8.94, "c": 11.116, "alpha": 99.5, "beta": 99.76, "gamma": 106.7}, "sites": [["C", "2i", 0.0566, 0.1911, 0.3551], ["C", "2i", 0.0671, 0.8029, 0.9888], ["C", "2i", 0.0704, 0.231, 0.2406], ["C", "2i", 0.0716, 0.8458, 0.8666], ["C", "2i", 0.1001, 0.9252, 0.6352], ["C", "2i", 0.1173, 0.429, 0.694], ["C", "2i", 0.1393, 0.8076, 0.2067], ["C", "2i", 0.1498, 0.4301, 0.8224], ["C", "2i", 0.2139, 0.8894, 0.1065], ["C", "2i", 0.224, 0.966, 0.8545], ["C", "2i", 0.237, 0.0043, 0.7394], ["C", "2i", 0.244, 0.5334, 0.6471], ["C", "2i", 0.2839, 0.764, 0.2886], ["C", "2i", 0.3162, 0.5346, 0.9001], ["C", "2i", 0.4073, 0.6382, 0.7249], ["C", "2i", 0.4414, 0.636, 0.8507], ["H", "2i", 0.0104, 0.3581, 0.6399], ["H", "2i", 0.0922, 0.8785, 0.2588], ["H", "2i", 0.1112, 0.9488, 0.5579], ["H", "2i", 0.1519, 0.242, 0.4253], ["H", "2i", 0.1746, 0.3092, 0.2349], ["H", "2i", 0.2192, 0.533, 0.5622], ["H", "2i", 0.2293, 0.003, 0.1259], ["H", "2i", 0.2614, 0.5702, 0.1718], ["H", "2i", 0.318, 0.021, 0.9247], ["H", "2i", 0.3299, 0.8756, 0.0985], ["H", "2i", 0.3394, 0.0843, 0.7333], ["H", "2i", 0.3425, 0.5359, 0.9851], ["H", "2i", 0.4143, 0.6108, 0.2841], ["H", "2i", 0.4214, 0.1077, 0.4842], ["H", "2i", 0.449, 0.2959, 0.0966], ["H", "2i", 0.4913, 0.7081, 0.6932], ["O", "2i", 0.4879, 0.1821, 0.542], ["N", "2i", 0.0152, 0.3338, 0.8712], ["N", "2i", 0.0582, 0.3196, 0.9956], ["N", "2i", 0.3248, 0.6324, 0.2426], ["N", "2i", 0.3688, 0.866, 0.3933]]}}, "measured": ["Measured at 293 K: a = 7.845 Å, b = 8.940 Å, c = 11.116 Å, α = 99.50°, β = 99.76° and γ = 106.70° (Acta Crystallographica E, 2012; COD 2234967). The relaxed volume is 9.7% smaller. In the measured cell, the relaxed fractional coordinates put every atom but H within 0.15 Å of its measured place, and every H within 0.32 Å. A measured place of H is often rough, above all where it was found with X-rays, which hardly see H and put it too near the atom that it is bonded to."], "notes_on_the_results": {"notes": ["DFT reaches this structure both by itself and after a learned potential has taken the relaxation's first steps. No distortion of lower symmetry was looked for, except any that an order of spins or orbitals brings, so the crystal may be unstable against one.", "Its volume ends 10% smaller than in the measured structure from which it began. The calculation leaves out thermal and zero-point expansion.", "The strongest bonds, judged by their lengths, form separate C₁₆H₁₆ON₄ groups, and the shortest contact between those is H–N at 1.80 Å. Between atoms other than H it is O–N at 2.73 Å.", "No moments survive from a start with parallel spins.", "The band gap is indirect, from the zone-boundary point k = (0.5, −0.5, 0) to the zone-boundary point k = (0, 0.5, 0). The least direct gap lies at a point near k = (−0.16, 0.47, 0.08). Here k is in the reciprocal axes of the conventional cell."]}, "run_times": {"relaxation_and_ground_state": ["The learned potential PET-MAD, first guess at the structure, which DFT may not use (74 atoms): 69 s on 4 vCPUs (AMD EPYC).", "r²SCAN+rVV10 single point, 2 runs (74 atoms, 18 k-points, spin-polarised): 21 to 30 s each on 16 vCPUs (Intel Xeon).", "r²SCAN+rVV10 relaxation, 4 runs (74 atoms): from 12 s (60 k-points, 2 steps) to 72 s (18 k-points, 15 steps) on 16 vCPUs, summing to 3.0 min.", "r²SCAN+rVV10 single point with band energies, 4 runs (74 atoms, 18 k-points): from 18 s (bands at 15 k-points) to 46 s (bands at 77 k-points) on 16 vCPUs (Intel Xeon), summing to 1.9 min.", "Together these used 96 vCPU-minutes."]}}